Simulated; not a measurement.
{"formula": "Ni4IrZn3", "space_group": "Pmma", "property": "relaxed structure and formation energy", "method": {"name": "r²SCAN", "program": "dft", "known_error": "On alloys and other crystals with few anions or none in our tests, it missed measured formation enthalpies by 0.05 eV per atom and volumes by 1.5% on average. Its competing phases and elements may have used any of our builds. Put on one zero, their energies agreed within 0.13 meV per atom in nine of ten, but about one magnetic run in fifty ended in another state."}, "notes": ["A learned potential took the relaxation's first steps, and DFT finished it. No distortion of lower symmetry was looked for, except any that an order of spins or orbitals brings, so the crystal may be unstable against one.", "The values with spin–orbit coupling rest on a further run, with no atom moved. All the others leave it out.", "The hull is built from a list of measured and predicted phases of these elements, in the same method. Most of those were relaxed by a learned potential and then loosely by DFT, which in a few left the potential's cell as it was.", "In our tests the cohesive energies of 22 transition metals missed by 0.4 eV per atom on average, and a compound carries its elements' errors in proportion.", "The states at the Fermi level are averaged over about 0.1 eV.", "A label such as Ni1 counts that element's sites, in the structure's order.", "The formation energy is relative to ferromagnetic fcc Ni, fcc Ir and hcp Zn.", "Our list of phases has no other structure of this formula, so none was compared."], "values": {"formation_energy_eV_per_atom": -0.15, "energy_above_hull_meV_per_atom": 46, "cohesive_energy_eV_per_atom": 3.92, "band_gap_eV": 0.0, "states_at_fermi_level_per_eV_per_atom": 0.73, "unenhanced_sommerfeld_coefficient_mJ_per_K2_per_mol_of_atoms": 1.73, "density_g_per_cm3": 10.9, "volume_Å3_per_atom": 11.87, "magnetic_order": "none", "formation_energy_with_spin_orbit_eV_per_atom": -0.156, "band_gap_with_spin_orbit_eV": 0.0, "states_at_fermi_level_with_spin_orbit_per_eV_per_atom": 0.75, "dimensions_of_bonding": 3, "is_polar": false, "nearest_neighbours_Å": {"Ni–Zn": 2.48, "Ni–Ir": 2.54}, "neighbours": {"Ni1": "6 Zn (2 at 2.53 and 4 at 2.54 Å), 2 Ir at 2.54 Å and 4 Ni (3 at 2.60 and 1 at 2.61 Å) [cuboctahedron]", "Ni2": "6 Zn at 2.48 to 2.61 Å, 2 Ir at 2.54 Å and 4 Ni (1 at 2.58, 2 at 2.60 and 1 at 2.62 Å) [anticuboctahedron]", "Ir": "8 Ni at 2.54 Å and 4 Zn (2 at 2.60 and 2 at 2.62 Å) [cuboctahedron]", "Zn1": "8 Ni (4 at 2.54 and 4 at 2.55 Å), 2 Ir at 2.60 Å and 2 Zn at 2.65 Å [cuboctahedron]", "Zn2": "8 Ni (2 at 2.50, 4 at 2.54 and 2 at 2.56 Å), 2 Zn at 2.60 Å and 2 Ir at 2.62 Å [anticuboctahedron]", "Zn3": "8 Ni (2 at 2.48, 4 at 2.53 and 2 at 2.61 Å) and 4 Zn (2 at 2.60 and 2 at 2.65 Å) [anticuboctahedron]"}, "lowest_mixture_of_other_formulas": [{"formula": "NiZn", "space_group": "P4/mmm", "share_of_atoms": 0.75, "formation_energy_eV_per_atom": -0.254, "structure_is_from": "the Materials Project"}, {"formula": "NiIr", "space_group": "I4_1/amd", "share_of_atoms": 0.25, "formation_energy_eV_per_atom": -0.021, "structure_is_from": "Alexandria"}], "energy_above_that_mixture_meV_per_atom": 46}, "structure": {"cell": {"a": 8.379, "b": 5.204, "c": 4.356}, "sites": [["Ni", "4g", 0, 0.2496, 0], ["Ni", "4k", 0.25, 0.2479, 0.3549], ["Ir", "2c", 0, 0, 0.5], ["Zn", "2d", 0, 0.5, 0.5], ["Zn", "2e", 0.25, 0, 0.8621], ["Zn", "2f", 0.25, 0.5, 0.873]], "relaxed_in": "r²SCAN", "before_relaxation": {"source": "a calculated one from the Alexandria database", "space_group": "Pmma", "cell": {"a": 8.49, "b": 5.26, "c": 4.428}, "sites": [["Ni", "4g", 0, 0.2493, 0], ["Ni", "4k", 0.25, 0.2476, 0.3515], ["Ir", "2c", 0, 0, 0.5], ["Zn", "2d", 0, 0.5, 0.5], ["Zn", "2e", 0.25, 0, 0.8583], ["Zn", "2f", 0.25, 0.5, 0.8706]]}}, "notes_on_the_results": {"notes": ["No lower state came from starting with parallel or opposed spins. The first, coarse run had moments, which died in the relaxation."]}, "run_times": {"relaxation_and_ground_state": ["The learned potential PET-OMat, first guess at the structure, which DFT may not use (16 atoms): 13 s on 4 vCPUs (AMD EPYC).", "r²SCAN single point, 3 runs (16 atoms): from 27 s (192 k-points, light settings) to 51 s (48 k-points, spin-polarised) on 4 vCPUs (Intel Xeon), summing to 1.8 min.", "r²SCAN single point, 9 runs: from 12 s (16 atoms, 448 k-points) to 45 s (32 atoms, 96 k-points, spin-polarised, light settings) on 16 vCPUs, summing to 4.3 min.", "r²SCAN relaxation, 2 runs (16 atoms, 180 k-points, spin-polarised): 55 s (7 steps) and 81 s (6 steps) on 16 vCPUs (Intel Xeon).", "r²SCAN single point with band energies (16 atoms, 240 k-points, bands at 240 k-points): 33 s on 16 vCPUs (Intel Xeon).", "r²SCAN single point with density of states (16 atoms, 108 k-points, 864-point k-mesh for the density of states): 27 s on 16 vCPUs (Intel Xeon).", "r²SCAN+SOC single point with density of states (16 atoms, 108 k-points, 864-point k-mesh for the density of states): 94 s on 16 vCPUs (Intel Xeon).", "Together these used 2.6 vCPU-hours."]}}